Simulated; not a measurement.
{"formula": "Ni4ZnSn", "space_group": "C2/m", "property": "electric field gradients and quadrupole couplings", "method": {"name": "r²SCAN", "program": "our DFT code", "known_error": "In our tests on 74 crystals, 83 quadrupole couplings of various elements lay typically 10% from the measured ones, and within 25% four times in five, though small ones can be far off."}, "notes": ["The gradients are for atoms at rest. Vzz is the tensor's principal value of largest size. A coupling is the size of eQVzz/h, for the isotope's tabulated quadrupole moment Q (Stone, IAEA, INDC(NDS)-0833, 2021). A site's number counts its element's sites in the structure's order.", "Spin–orbit coupling is left out, which can move the gradients at and beside Sn. In our tests it moved some heavy elements' by next to nothing, and Bi's in Bi₂Se₃ by over half."], "caution": "Some of these results are doubtful; see the notes after them.", "values": {"sites": {"Ni1": {"Vzz_1e21_V_per_m2": -1.62, "asymmetry": 0.14, "isotope": "61Ni", "quadrupole_coupling_size_MHz": 6.36, "highest_NQR_line_MHz": 3.19}, "Ni2": {"Vzz_1e21_V_per_m2": -1.12, "asymmetry": 0.29, "isotope": "61Ni", "quadrupole_coupling_size_MHz": 4.4, "highest_NQR_line_MHz": 2.23}, "Zn": {"Vzz_1e21_V_per_m2": 3.94, "asymmetry": 0.04, "Vzz_axis": "along c (towards a neighbouring Sn)", "isotope": "67Zn", "quadrupole_coupling_size_MHz": 11.6, "highest_NQR_line_MHz": 3.49}, "Sn": {"Vzz_1e21_V_per_m2": 7.57, "asymmetry": 0.8}}}, "structure": {"cell": {"a": 8.24, "b": 3.512, "c": 5.416, "beta": 109.03}, "sites": [["Ni", "4i", 0.3293, 0, 0.1537], ["Ni", "4i", 0.3339, 0, 0.6804], ["Zn", "2a", 0, 0, 0], ["Sn", "2c", 0, 0, 0.5]], "relaxed_in": "r²SCAN", "starting_structure": "a calculated one from the Alexandria database"}, "ground_state": {"method": "r²SCAN", "program": "our DFT code", "energy_above_hull_meV_per_atom": 104, "magnetic_order": "none"}, "notes_on_the_results": {"notes": ["The gradient at Ni1 and Ni2 is less sure than the known error says. In our repeats of gradients over 0.3 × 10²¹ V/m² that passed our other checks, our DFT code's and VASP's sizes differed by over a quarter at 17 of 48 sites of Ni and 12 of 44 of Ir, against 4% of all others.", "At Ni1, Ni2 and Sn, a coarser mesh of k-points may change the gradient by up to a quarter, or by 0.04 × 10²¹ V/m² where it is small."]}, "run_times": {"this_property": ["Our DFT code, r²SCAN single point with electric field gradients, 2 runs (6 atoms): 32 s (2,800 k-points) and 45 s (5,408 k-points) on 16 vCPUs (Intel Xeon)."]}}